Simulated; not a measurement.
{"fragment": "MoO(OH)", "formula": "MoHO2", "face": "Mo(110)", "about": "Part of a network of reactions for the thermal atomic layer deposition of Mo on itself. The slab was cut from the crystal at rev-vdW-DF2's lattice (a = 3.149 Å), and is 6.7 Å thick, with its lowest 50% of atoms held. In rev-vdW-DF2's tests of this slab with Cl, CO and an adatom, a finer k-mesh than the energies' moved an energy of adsorption by up to 0.03 eV (1.5%), a wider cell (where the site was the same) by 0.02 eV (0.8%), and more held layers by 0.02 eV (0.9%), where the percentages are of those energies' mean size. ", "method": "Plane-wave PAW DFT. rev-vdW-DF2 made the structures and vibrations, from starts that learned potentials proposed, and r²SCAN+rVV10, optB88-vdW and RPBE are single points on those structures. optB88-vdW is close kin to rev-vdW-DF2, so their agreement shows little, and RPBE has no dispersion, so it binds large fragments too weakly. A star marks what is adsorbed. Each fragment is alone in its cell on a clean face, where a film that grows is crowded and rough. Energies are electronic, with no zero-point energy unless they say so. The slab is Mo64, with its lowest 32 atoms held, in a cell of 1.12 nm² by 22.5 Å, with a dipole correction. Its k-mesh is 2×2 shifted for structures and 3×3 for energies, which are extrapolated from a Gaussian smearing of 0.2 eV. Each energy had a search for lower electronic states. rev-vdW-DF2's also tested for a magnet, and the other methods have spin only where it found one. Free molecules and solids were relaxed in rev-vdW-DF2 too, in cells and meshes of their own, and each method has one cutoff for them and the slab. Atoms count as bonded within 1.22 times the sum of their covalent radii plus 0.1 Å, and hollows of different stacking aren't told apart. Wavenumbers are with the slab held still, so by the reduced mass the stretch of a bond to one of its atoms is too low, by up to about half where that atom is much the lighter.", "search": "The learned potential PET-MAD relaxed 48 starts, which were made by docking it at random sites. It then tried 32 changes to the lowest. Another learned potential relaxed 96 more starts. DFT relaxed 5 of the proposed structures.", "known_errors": ["Against 9 binding energies of H, O and small molecules on Ru, Rh and Ir, derived from measurements, the mean absolute error was 0.33 eV (29% of the mean size) in rev-vdW-DF2, 0.49 (43%) in r²SCAN+rVV10, 0.33 (29%) in optB88-vdW and 0.29 (25%) in RPBE. In rev-vdW-DF2, all of them were too strong. RPBE's error is mostly that of NH₃ and two alkanes, which it binds too weakly or not at all. In rev-vdW-DF2, 7 differences between them of over 0.2 eV (0.61 on average) were 25% off, and 100% had the right sign. So rev-vdW-DF2 missed our pass mark (0.2 eV and 25%, with differences under 50% off and 85% right in sign). Trends between faces are barely tested. No measured case had a halogen, a precursor or a large ligand, or was on Mo or a compound.", "In all 26 whole reactions that were checked against tabulated enthalpies (of metal halides, carbonyls and RuO₄), all four methods put the way from the gaseous precursor to the film too far uphill, by a mean 1.6 to 1.9 eV a molecule (47% to 57% of the mean size). Their spread doesn't show this error, and how it's shared among the steps is unknown.", "A random 75 early fragments were searched again, about three times as hard and from another seed. In rev-vdW-DF2 that found a state over 0.1 eV lower (3% of a mean formation energy) in 6 of them, by at most 0.8 eV. The larger ones among them had had about 50 to 65 starts on PET-MAD, where later ones have 112."], "first_starts_that_became_something_else_on_PET-MAD": {"MoO* + OH*": 1}, "formation_energy_eV": {"reaction": "Mo(solid) + 2 H2O(g) → MoO(OH)* + 1.5 H2(g)", "rev-vdW-DF2": -1.83, "r²SCAN+rVV10": -1.95, "optB88-vdW": -2.04, "RPBE": -1.04, "range": "1.00 eV, 58% of their mean size (0.21 eV without RPBE)", "signs": "agree"}, "in_rev-vdW-DF2": {"bonded": "Mo to 4 Mo; O to 1 Mo; O to 3 Mo", "bonds_to_the_slab_Å": {"Mo1–Mo(s)": [2.4, 2.48, 2.71, 3.04], "O2–Mo(s)": [2.21], "O4–Mo(s)": [2.09, 2.12, 2.23]}, "own_bonds_Å": {"Mo1–O2": 2.03, "O2–H3": 0.97, "Mo1–O4": 2.13}, "bader_charge_e": -1.13, "bader_charges_e": {"Mo1": 0.59, "O2": -1.16, "H3": 0.56, "O4": -1.13}, "work_function_eV": {"clean": 4.84, "with_it": 4.4}, "d_band_centre_of_the_bonded_atoms_when_clean_eV": -0.21, "largest_move_of_a_slab_atom_Å": 0.2, "wavenumbers_cm-1": "109 121 162 231 276 318 365 435 464 529 658 3642", "poses_and_their_eV_above_it_on_the_structures_mesh": [["Mo to 4 Mo; O to 1 Mo; O to 3 Mo", 0.0], ["Mo to 4 Mo; O to 1 Mo (×2)", 0.07], ["Mo to 4 Mo; O to 3 Mo", 0.1], ["Mo to 4 Mo; O to 2 Mo; O to 3 Mo", 0.11]], "structure_Å": "Mo1 0.00 0.00 1.84; O2 -1.75 0.86 2.38; H3 -2.51 0.39 2.77; O4 2.08 0.11 1.40; Mo(s) -0.83 -1.49 0.03; Mo(s) -1.84 1.11 0.18; Mo(s) 1.97 -1.54 0.11; Mo(s) 0.92 1.17 -0.03; Mo(s) 3.66 1.01 0.11"}, "run_times": ["a search for a fragment's poses with the learned potential PET-MAD (68 atoms): 108 s on 16 vCPUs (AMD EPYC).", "relaxations with a learned potential, and not DFT (68 atoms): 20 s on one shared H100.", "rev-vdW-DF2 relaxation of a slab, 6 runs (64 to 68 atoms): 29 to 146 s each on 16 vCPUs (AMD EPYC).", "rev-vdW-DF2 single point on a slab, with a search for lower electronic states, 4 runs (64 to 68 atoms): 19 to 242 s each on 16 vCPUs (AMD EPYC).", "r²SCAN+rVV10 single point on a slab, with a search for lower electronic states, 2 runs (64 to 68 atoms): 110 to 123 s each on 16 vCPUs (AMD EPYC).", "optB88-vdW single point on a slab, with a search for lower electronic states, 2 runs (64 to 68 atoms): 34 to 37 s each on 16 vCPUs (AMD EPYC).", "RPBE single point on a slab, with a search for lower electronic states, 2 runs (64 to 68 atoms): 32 to 40 s each on 16 vCPUs (AMD EPYC).", "rev-vdW-DF2 force constants of an adsorbate by finite differences in the DFT code (68 atoms): 293 s on 16 vCPUs (AMD EPYC)."]}